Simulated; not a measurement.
{"title": "Sn (adatom) + Ge (top layer) → Sn (top layer) + Ge (adatom), on Si(001)-2×1, with its top layer of Ge, with its path", "sort": "an adatom's exchange into the top layer", "process": "epitaxy on Si from the vapour, or its doping, pretreatment or contamination", "equation": "Sn (adatom) + Ge (top layer) → Sn (top layer) + Ge (adatom)", "surface": "Si(001)-2×1, with its top layer of Ge: rows of dimers, eight to a cell. It is clean. Before the step it holds one adatom, in the lowest place that was found outside the top layer. The displaced atom ends wherever the lowest path that was found leaves it, which needn't be its own lowest place.", "series": [{"series": "an adatom's exchange into the top layer, as the dopant changes (crystal: Si; face: (001)-2×1; cover: none; top layers: with its top layer of Ge)", "what_changes": "the dopant", "here": "Sn"}, {"series": "an adatom's exchange into the top layer, as the top layers change (dopant: Sn; crystal: Si; face: (001)-2×1; cover: none)", "what_changes": "the top layers", "here": "with its top layer of Ge"}], "method": {"slab": "The slab has 7 atomic layers, and was built at the bulk's r²SCAN+rVV10 lattice constants. Its lowest two layers are held, as is the underside's ending of H. The top's reconstruction and cover were chosen, and weren't tested against others. For this record DFT relaxed all but the 64 held atoms of the slab's 145 (SnGe₁₆Si₉₆H₃₂), in a periodic cell of 15.37 by 15.37 Å at 90° (2.36 nm²) that is 22.5 Å high.", "dft": "Plane-wave PAW DFT in our DFT code, with a cutoff of 510 eV (around which the plane waves fade out), the single k-point (0.25, 0.25), Gaussian smearing of 0.02 eV and a dipole correction. Structures were converged on r²SCAN+rVV10's own forces, to 0.03 eV/Å unless a doubt says otherwise, by our optimiser, in which a learned potential only chooses the next point. Each energy is then a single point with a search for lower electronic states, magnetic ones included. The values in HSE06-D3(BJ), rev-vdW-DF2 and RPBE are such single points on r²SCAN+rVV10's structures, and not those methods' own minima or saddles. RPBE has no dispersion term, so can put a state that dispersion binds, as it does a large adsorbed molecule, far too high.", "search": "Paths were searched with the potential PET-MAD (PET-MAD-S 1.6, learned from r²SCAN without spin), with D3(BJ) added. It relaxed 30 chains of images to 6 given ends, and found 28 paths, repeats included. 5 of the lowest paths were then tried in DFT. The record gives one that runs downhill from the gas if there is one, and otherwise the lowest, preferring those without side reactions. Each saddle has a negative curvature in DFT, and was followed down on both sides. A lower path, or another reaction altogether, may exist.", "zero_point_terms": "They are harmonic, from the vibrations of 6 atoms at and around the reacting bonds, with all the others held. Each is for r²SCAN+rVV10's own states, and needn't suit a method whose value is between others. ", "warnings": "The optimiser's points go through the program's interface for dynamics, which can warn of a trajectory's energy whenever the search jumps to an unrelated structure. A real change of electronic state at a given structure shows against its single point, and is then listed as a doubt."}, "known_errors": ["This sort of step hasn't been checked against measurements. Where 17 of our saddles' energies from the gas were set against experiments, mostly for small molecules on silicon and metals, r²SCAN+rVV10 was off by 0.38 eV on average (70% of their mean size), and too low in 16. On the same structures the error was 0.30 eV (55%) in rev-vdW-DF2, 0.28 eV (51%) in RPBE.", "In 94 random steps of this kind, a second search with two to four times the tries found a path more than 0.1 eV lower, or one with no barrier, in 6, where barriers averaged 1.0 eV. Six slower ones hadn't ended, and neither search can find a mechanism that wasn't among its routes.", "On our structures, mostly of non-metals, VASP's single points repeated 133 of r²SCAN+rVV10's barriers to 0.008 eV on average (1% of their mean size), and 159 reaction energies to 0.012 eV (1%). A finer k-mesh moved such values by under 0.01 eV on average (under 1%), and by 0.17 eV at most.", "Energies are electronic ones, extrapolated to no smearing, with no zero-point, thermal or entropy terms and no spin–orbit coupling. They hold for this slab and coverage, and the slab's size wasn't varied for this case."], "doubts": ["Some of these results are doubtful; see the notes after them."], "reacting_bonds": {"site_and_mechanism": "the Sn adatom takes a top Ge atom's place, and pushes it out onto the surface"}, "outcome": "4 saddles were found on the path.", "values": [{"quantity": "barrier", "definition": "The energy of saddle 2 less that of the surface before the step. It's the path's largest rise from a minimum to a later saddle.", "eV": {"r²SCAN+rVV10": 1.04, "HSE06-D3(BJ)": 1.14, "rev-vdW-DF2": 0.98, "RPBE": 0.96}, "agreement": "The slab's 3 methods with dispersion span 0.16 eV, or 15% of r²SCAN+rVV10's value.", "zero_point_term_to_add_eV": {"r²SCAN+rVV10": -0.02}}, {"quantity": "reverse barrier", "definition": "The energy of saddle 2 less that of intermediate 3. It's the largest such rise on the way back from the path's end.", "eV": {"r²SCAN+rVV10": 0.79, "HSE06-D3(BJ)": 0.88, "rev-vdW-DF2": 0.72, "RPBE": 0.7}, "agreement": "The slab's 3 methods with dispersion span 0.16 eV, or 20% of r²SCAN+rVV10's value.", "zero_point_term_to_add_eV": {"r²SCAN+rVV10": -0.02}}, {"quantity": "reaction energy", "definition": "The energy of the path's end less that of the surface before the step. It's negative where the step releases energy. The product is the minimum in which this path ends, and may not be the lowest.", "eV": {"r²SCAN+rVV10": 0.41, "HSE06-D3(BJ)": 0.51, "rev-vdW-DF2": 0.42, "RPBE": 0.39}, "agreement": "The slab's 3 methods with dispersion agree on the sign, and span 0.10 eV, or 24% of r²SCAN+rVV10's value. RPBE, without dispersion, has the same sign as r²SCAN+rVV10.", "zero_point_term_to_add_eV": {"r²SCAN+rVV10": 0.0}}, {"quantity": "reaction energy to the lowest product found", "definition": "The same equation's energy, to the lowest product of a separate search over sites and conformers, which a learned potential proposed and DFT relaxed. No path to that product was calculated. This case's series take this value. In it Ge14 is bonded to Ge15, Si31 and Ge3; Sn145 is bonded to Si26, Si30 and Ge13.", "eV": {"r²SCAN+rVV10": 0.2, "HSE06-D3(BJ)": 0.19, "rev-vdW-DF2": 0.19, "RPBE": 0.21}, "agreement": "The slab's 3 methods with dispersion agree on the sign, and span 0.01 eV, or 5% of r²SCAN+rVV10's value. RPBE, without dispersion, has the same sign as r²SCAN+rVV10."}], "rate_constants": {"about": "log₁₀ of rates in s⁻¹ over one saddle at one site, by harmonic transition-state theory. Each takes its method's energies, and r²SCAN+rVV10's quantum vibrations of the atoms that the zero-point terms cover, with those under 50 cm⁻¹ raised to that. The spread is that of the methods with dispersion. It isn't the whole error, since tunnelling, other paths, anharmonic motion and the other atoms' entropy are left out. None is given where a barrier is too low for the theory, or from a molecule that the method binds by under 3kT. They haven't been checked against measurements, and aren't rates of growth or etching.", "tables": [{"of": "From the surface before the step over saddle 2.", "rates": [{"celsius": 400, "log10_per_second": {"r²SCAN+rVV10": 5.1, "HSE06-D3(BJ)": 4.4, "rev-vdW-DF2": 5.6, "RPBE": 5.7}, "spread_in_decades": 1.2}, {"celsius": 600, "log10_per_second": {"r²SCAN+rVV10": 6.9, "HSE06-D3(BJ)": 6.4, "rev-vdW-DF2": 7.3, "RPBE": 7.4}, "spread_in_decades": 0.9}, {"celsius": 800, "log10_per_second": {"r²SCAN+rVV10": 8.0, "HSE06-D3(BJ)": 7.6, "rev-vdW-DF2": 8.3, "RPBE": 8.4}, "spread_in_decades": 0.7}, {"celsius": 1000, "log10_per_second": {"r²SCAN+rVV10": 8.8, "HSE06-D3(BJ)": 8.4, "rev-vdW-DF2": 9.0, "RPBE": 9.1}, "spread_in_decades": 0.6}]}, {"of": "Backwards from intermediate 3 over saddle 2. ", "rates": [{"celsius": 400, "log10_per_second": {"r²SCAN+rVV10": 7.1, "HSE06-D3(BJ)": 6.4, "rev-vdW-DF2": 7.7, "RPBE": 7.8}, "spread_in_decades": 1.3}, {"celsius": 600, "log10_per_second": {"r²SCAN+rVV10": 8.4, "HSE06-D3(BJ)": 7.9, "rev-vdW-DF2": 8.9, "RPBE": 9.0}, "spread_in_decades": 1.0}, {"celsius": 800, "log10_per_second": {"r²SCAN+rVV10": 9.3, "HSE06-D3(BJ)": 8.9, "rev-vdW-DF2": 9.6, "RPBE": 9.7}, "spread_in_decades": 0.7}, {"celsius": 1000, "log10_per_second": {"r²SCAN+rVV10": 9.9, "HSE06-D3(BJ)": 9.5, "rev-vdW-DF2": 10.2, "RPBE": 10.3}, "spread_in_decades": 0.7}]}]}, "notes": ["rev-vdW-DF2's values are less sure, since the program warned of saddle 2 (changed spin).", "RPBE's values are less sure, since the program warned of saddle 2 (changed spin)."], "states": {"about": "All of these are r²SCAN+rVV10's, unless a key names another method. An atom's number is its place in the cell, and a bonded neighbour is any atom within about 1.3 times the sum of the covalent radii, which at a saddle can be a mere contact. Energies count from the surface before the step, with any arriving gas far away. An imaginary wavenumber is from DFT's curvature along a direction that the optimiser's model gave, so its size is a lower limit. Bader's charges are left out where their basins were doubtful, and on a slab with covalent bonds between like atoms, where their signs can mislead. Löwdin's are on another scale, and are too positive by the electrons that their orbitals miss, as their mean shows. Atoms' moments are Hirshfeld's. A slab's gap and edges are those of the whole thin slab at its k-points, surface states and underside included, so they aren't the material's own. Those points omit Γ, so they can overstate even the slab's gap, and serve only to compare states. The dipole is the whole cell's, and is positive where its positive end is on top.", "in_order": [{"state": "the surface before the step", "is": "a minimum", "energy_eV": 0.0, "bonded_neighbours_Å": {"Ge10": "Si22 2.43, Si26 2.50, Ge9 2.57, Sn145 2.67", "Sn145": "Ge10 2.67, Ge14 2.77, Si26 2.78"}, "loewdin_charges_e": {"Ge10": -0.08, "Sn145": 0.3, "mean of all atoms": 0.04}, "gap_eV": {"r²SCAN+rVV10": 0.67, "HSE06-D3(BJ)": 1.01}, "band_edges_from_the_vacuum_eV": {"r²SCAN+rVV10": {"highest_filled": -5.04, "lowest_empty": -4.37}, "HSE06-D3(BJ)": {"highest_filled": -5.13, "lowest_empty": -4.12}}, "dipole_e_Å": 0.05}, {"state": "the path's start", "is": "a minimum", "energy_eV": 0.0}, {"state": "saddle 1", "is": "a saddle", "energy_eV": 0.45, "imaginary_wavenumber_per_cm": 38, "bonded_neighbours_Å": {"Ge10": "Si26 2.38, Si22 2.42, Sn145 2.67, Ge9 2.67", "Sn145": "Ge10 2.67, Ge14 2.83"}, "loewdin_charges_e": {"Ge10": -0.17, "Sn145": 0.38, "mean of all atoms": 0.04}, "gap_eV": {"r²SCAN+rVV10": 0.55, "HSE06-D3(BJ)": 0.91}, "dipole_e_Å": 0.15, "other_bonds_since_the_reactants": "Si26–Sn145 parted"}, {"state": "intermediate 1", "is": "a minimum", "energy_eV": 0.09, "other_bonds_since_the_reactants": "Ge9–Sn145 and Ge13–Sn145 formed, and Si26–Sn145 parted"}, {"state": "saddle 2", "is": "a saddle", "energy_eV": 1.04, "imaginary_wavenumber_per_cm": 97, "bonded_neighbours_Å": {"Ge10": "Si22 2.42, Si26 2.52, Sn145 2.63", "Sn145": "Ge10 2.63, Ge9 2.78, Ge14 2.94, Si26 2.92"}, "loewdin_charges_e": {"Ge10": -0.11, "Sn145": 0.36, "mean of all atoms": 0.04}, "moments_muB": {"cell": -2.0, "Sn145": -0.39, "Ge9": -0.37, "Ge10": -0.36}, "gap_eV": {"r²SCAN+rVV10": 0.37, "HSE06-D3(BJ)": 0.62}, "dipole_e_Å": 0.04, "other_bonds_since_the_reactants": "Ge9–Sn145 formed, and Ge9–Ge10 parted"}, {"state": "intermediate 2", "is": "a minimum", "energy_eV": 0.53, "other_bonds_since_the_reactants": "Ge9–Sn145 and Si22–Sn145 formed, and Ge9–Ge10 and Ge14–Sn145 parted"}, {"state": "saddle 3", "is": "a saddle", "energy_eV": 0.82, "imaginary_wavenumber_per_cm": 76, "bonded_neighbours_Å": {"Ge10": "Sn145 2.50, Si22 2.50", "Sn145": "Ge10 2.50, Ge9 2.65, Si26 2.72, Si22 2.99"}, "loewdin_charges_e": {"Ge10": 0.07, "Sn145": 0.35, "mean of all atoms": 0.04}, "gap_eV": {"r²SCAN+rVV10": 0.8, "HSE06-D3(BJ)": 1.17}, "dipole_e_Å": -0.01, "other_bonds_since_the_reactants": "Ge9–Sn145 and Si22–Sn145 formed, and Ge9–Ge10, Ge10–Si26 and Ge14–Sn145 parted"}, {"state": "intermediate 3", "is": "a minimum", "energy_eV": 0.25, "bonded_neighbours_Å": {"Ge10": "Si22 2.49, Ge6 2.53, Sn145 2.65", "Sn145": "Si26 2.63, Si22 2.76, Ge10 2.65, Ge9 2.73"}, "loewdin_charges_e": {"Ge10": 0.0, "Sn145": 0.26, "mean of all atoms": 0.04}, "gap_eV": {"r²SCAN+rVV10": 0.67, "HSE06-D3(BJ)": 1.02}, "dipole_e_Å": -0.02, "other_bonds_since_the_reactants": "Ge6–Ge10, Ge9–Sn145 and Si22–Sn145 formed, and Ge9–Ge10, Ge10–Si26 and Ge14–Sn145 parted"}, {"state": "saddle 4", "is": "a saddle", "energy_eV": 0.87, "imaginary_wavenumber_per_cm": 53, "bonded_neighbours_Å": {"Ge10": "Ge6 2.40, Sn145 2.74, Si22 2.83", "Sn145": "Si26 2.62, Si22 2.65, Ge9 2.69, Ge10 2.74"}, "loewdin_charges_e": {"Ge10": 0.15, "Sn145": 0.31, "mean of all atoms": 0.04}, "gap_eV": {"r²SCAN+rVV10": 0.75, "HSE06-D3(BJ)": 1.12}, "dipole_e_Å": -0.03, "other_bonds_since_the_reactants": "Ge6–Ge10, Ge9–Sn145 and Si22–Sn145 formed, and Ge9–Ge10, Ge10–Si26 and Ge14–Sn145 parted"}, {"state": "the path's end", "is": "a minimum", "energy_eV": 0.41, "bonded_neighbours_Å": {"Ge10": "Ge6 2.43, Ge5 2.46, Sn145 3.05", "Sn145": "Si22 2.59, Si26 2.64, Ge9 2.71, Ge10 3.05"}, "loewdin_charges_e": {"Ge10": 0.1, "Sn145": 0.32, "mean of all atoms": 0.04}, "gap_eV": {"r²SCAN+rVV10": 0.74, "HSE06-D3(BJ)": 1.05}, "dipole_e_Å": 0.02, "other_bonds_since_the_reactants": "Ge5–Ge10, Ge6–Ge10, Ge9–Sn145 and Si22–Sn145 formed, and Ge9–Ge10, Ge10–Si22, Ge10–Si26 and Ge14–Sn145 parted"}]}, "structures": {"about": "Positions in Å of the reacting groups and the atoms that hold them, with the vacuum along +z. The slab is periodic in its plane, so two bonded atoms may be printed a cell apart. The minima and saddles are r²SCAN+rVV10's.", "the path's start": "Ge5 0.95 3.86 14.61; Ge6 3.33 3.88 15.40; Ge9 0.52 7.69 15.43; Ge10 3.07 7.74 15.09; Ge14 3.23 11.48 15.20; Si22 3.75 5.75 13.86; Si26 3.77 9.64 13.62; Sn145 4.82 9.43 16.18", "saddle 1": "Ge5 0.97 3.88 14.62; Ge6 3.34 3.87 15.41; Ge9 0.57 7.75 15.43; Ge10 3.21 7.78 15.03; Ge14 3.25 11.38 15.11; Si22 3.75 5.72 13.87; Si26 3.70 9.58 13.56; Sn145 3.71 9.40 17.08", "saddle 2": "Ge5 0.99 3.89 14.63; Ge6 3.37 3.88 15.41; Ge9 0.09 7.79 15.39; Ge10 4.59 7.63 15.07; Ge14 3.23 11.46 15.32; Si22 3.81 5.71 13.82; Si26 3.75 9.61 13.76; Sn145 2.54 8.77 16.27", "saddle 3": "Ge5 0.98 3.90 14.63; Ge6 3.38 3.83 15.39; Ge9 -0.08 7.78 15.41; Ge10 4.93 6.98 15.56; Ge14 3.31 11.52 15.42; Si22 3.82 5.63 13.77; Si26 3.72 9.68 13.84; Sn145 2.56 7.79 15.41", "saddle 4": "Ge5 0.48 3.99 15.37; Ge6 2.96 3.67 14.65; Ge9 0.04 7.70 15.39; Ge10 3.26 5.31 16.38; Ge14 3.30 11.51 15.43; Si22 3.75 5.64 13.62; Si26 3.74 9.72 13.83; Sn145 2.71 7.63 15.03", "the path's end": "Ge5 0.65 3.97 15.00; Ge6 3.40 3.76 14.99; Ge9 0.07 7.74 15.41; Ge10 2.15 5.00 16.66; Ge14 3.29 11.50 15.42; Si22 3.85 5.62 13.64; Si26 3.73 9.66 13.88; Sn145 2.74 7.50 15.03"}, "notes_on_the_results": {"doubts": ["The total spin changes between intermediate 1 and saddle 2. The crossing between the spin states wasn't calculated, and may lie higher or slow the step.", "The total spin changes between saddle 2 and intermediate 2. The crossing between the spin states wasn't calculated, and may lie higher or slow the step.", "The single point of saddle 2, whose energy is the one used, lies 0.05 eV below the run that made its structure, so the two are probably in different electronic states.", "The program warned of the electronic state or energy of saddle 2 (changed spin)."]}, "run_times": ["relaxations with the learned potential PET-MAD and D3(BJ), 5 runs (145 atoms): 60 to 155 s each on 8 vCPUs (AMD EPYC, Intel Xeon).", "r²SCAN+rVV10 relaxation in our DFT code, with the learned potential PET-MAD choosing the steps, 8 runs (145 atoms): 52 to 199 s each on 16 vCPUs (AMD EPYC).", "r²SCAN+rVV10 single point in our DFT code, with a search for lower electronic states, 28 runs (145 atoms): 106 to 825 s each on 16 vCPUs (AMD EPYC, Intel Xeon).", "search for the step's paths with the learned potential PET-MAD and D3(BJ) (145 atoms): 6,871 s on 16 vCPUs (AMD EPYC).", "r²SCAN+rVV10 search for saddles and their ends in our DFT code, with the learned potential PET-MAD choosing the steps, 2 runs (145 atoms): 3,649 to 9,802 s each on 16 vCPUs (AMD EPYC).", "rev-vdW-DF2 single point in our DFT code, with a search for lower electronic states, 3 runs (145 atoms): 107 to 151 s each on 16 vCPUs (AMD EPYC, Intel Xeon).", "RPBE single point in our DFT code, with a search for lower electronic states, 3 runs (145 atoms): 55 to 86 s each on 16 vCPUs (AMD EPYC, Intel Xeon).", "HSE06-D3(BJ) single point in our DFT code, with a search for lower electronic states, 3 runs (145 atoms): 25 to 38 s each on one H200.", "rev-vdW-DF2 single points on 5 structures in our DFT code, with a search for lower electronic states (145 atoms): 871 s on 16 vCPUs (AMD EPYC).", "RPBE single points on 5 structures in our DFT code, with a search for lower electronic states (145 atoms): 687 s on 16 vCPUs (Intel Xeon).", "HSE06-D3(BJ) single points on 5 structures in our DFT code, with a search for lower electronic states (145 atoms): 112 s on one H200.", "r²SCAN+rVV10 force constants by finite differences in our DFT code, 7 runs (145 atoms): 540 to 4,250 s each on 16 vCPUs (AMD EPYC, Intel Xeon)."]}